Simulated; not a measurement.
{"formula": "Bi2Si2O7", "space_group": "C2/m", "property": "Seebeck coefficient against doping and temperature", "of": {"carriers": "holes"}, "method": {"name": "Boltzmann equation at a constant relaxation time, on HSE06's bands with spin–orbit coupling, as our own script fitted them to its levels and r²SCAN's", "program": "The DFT code and BoltzTraP2 26.3.1", "known_error": "In our only tests with gaps over 1 eV in r²SCAN, on three oxides and TiCoSb, whose gaps reach 2.2 eV, it fell short of all 14 measured coefficients, typically by a third."}, "notes": ["BoltzTraP2 interpolated the bands from 208 k-points that symmetry leaves distinct, and misses further points near the edges by about 1 meV.", "Each mass is that of one parabolic band with as many holes and the same conductivity or Seebeck coefficient.", "The values without an axis are for grains of all orientations side by side. In so low a symmetry the axes are the conductivity's principal ones, which are found anew at each doping and temperature.", "While one sign of carrier conducts, the coefficient depends on how the relaxation time changes with energy, and not on its length. The second set of values has scattering in proportion to the density of states, which in doped crystals missed measurements by more, nearly always falling short, and sometimes had the wrong sign.", "The highest power factor is sought among the dopings of 10¹⁷ to 10²¹ per cm³ that give the coefficient the carriers' own sign, and leave the Fermi level within 0.5 eV of the gap.", "Doping only moves the Fermi level in the static crystal's bands, which is crude at 10²¹ per cm³. Phonon drag and polarons are left out, and whether the crystal can be so doped or so heated isn't calculated.", "The remaining notes are on the crystal's structure and ground state.", "With spin–orbit coupling a gap in r²SCAN is usually too narrow, so it needn't be nearer the real one than the gap without."], "values": {"net_doping_per_cm3": [1e+18, 1e+19, 1e+20, 1e+21], "seebeck_coefficient_microvolt_per_K": {"300 K": [559, 362, 176, 47], "600 K": [646, 448, 254, 90], "900 K": [696, 498, 302, 123]}, "seebeck_coefficient_with_scattering_by_density_of_states_microvolt_per_K": {"300 K": [503, 308, 134, 20], "600 K": [597, 400, 208, 50], "900 K": [646, 448, 253, 78]}, "seebeck_coefficient_by_axis_microvolt_per_K": {"best conducting": {"300 K": [561, 364, 178, 46], "600 K": [647, 449, 254, 88], "900 K": [695, 497, 301, 121]}, "second": {"300 K": [559, 362, 176, 47], "600 K": [645, 447, 252, 92], "900 K": [696, 498, 302, 127]}, "third": {"300 K": [552, 355, 171, 52], "600 K": [648, 451, 258, 92], "900 K": [700, 502, 306, 121]}}, "conductivity_over_relaxation_time_1e18_per_ohm_m_s": {"300 K": [0.028, 0.28, 2.7, 23], "600 K": [0.026, 0.26, 2.5, 21], "900 K": [0.023, 0.23, 2.3, 20]}, "conductivity_over_relaxation_time_by_axis_1e18_per_ohm_m_s": {"best conducting": {"300 K": [0.041, 0.41, 4.0, 33], "600 K": [0.037, 0.37, 3.7, 31], "900 K": [0.034, 0.34, 3.3, 29]}, "second": {"300 K": [0.031, 0.31, 3.0, 24], "600 K": [0.028, 0.28, 2.7, 23], "900 K": [0.025, 0.25, 2.5, 22]}, "third": {"300 K": [0.013, 0.13, 1.2, 10], "600 K": [0.012, 0.12, 1.1, 10], "900 K": [0.011, 0.11, 1.1, 9.4]}}, "fermi_level_below_the_valence_band_top_eV": {"300 K": [-0.1, -0.04, 0.03, 0.2], "600 K": [-0.26, -0.14, -0.02, 0.19], "900 K": [-0.45, -0.27, -0.08, 0.16]}, "conductivity_mass_in_electron_masses": {"300 K": [1.0, 1.0, 1.0, 1.2], "600 K": [1.1, 1.1, 1.1, 1.3], "900 K": [1.2, 1.2, 1.2, 1.4]}, "seebeck_mass_in_electron_masses": {"300 K": [1.7, 1.7, 1.7, 1.6], "600 K": [1.6, 1.6, 1.6, 1.6], "900 K": [1.6, 1.6, 1.6, 1.6]}, "highest_power_factor_over_relaxation_time_1e10_W_per_m_K2_s": {"300 K": 8.7, "600 K": 21, "900 K": 32}, "doping_at_that_power_factor_per_cm3": {"300 K": 1e+20, "600 K": 4e+20, "900 K": 6e+20}, "seebeck_coefficient_at_that_power_factor_microvolt_per_K": {"300 K": 148, "600 K": 153, "900 K": 161}, "gap_of_these_bands_eV": 3.0}, "structure": {"cell": {"a": 7.093, "b": 9.271, "c": 4.714, "beta": 99.98}, "sites": [["Bi", "4g", 0, 0.306, 0], ["Si", "4i", 0.2185, 0, 0.4285], ["O", "2c", 0, 0, 0.5], ["O", "4i", 0.3692, 0, 0.7355], ["O", "8j", 0.2503, 0.1455, 0.251]], "relaxed_in": "r²SCAN", "starting_structure": "a calculated one, made by putting other elements into a structure from the Materials Project or the Crystallography Open Database and relaxing it with the learned potential PET-OMat"}, "ground_state": {"method": "r²SCAN", "program": "dft", "energy_above_hull_meV_per_atom": 53, "magnetic_order": "none"}, "notes_on_the_results": {"notes": ["The bands are r²SCAN's, corrected by a fit to HSE06's own levels at 51 k-points. Near the edges the fit misses a point that is left out of it by about 1 meV, on average.", "The bands have a gap of 3.00 eV, against a gap of 2.29 eV in r²SCAN with spin–orbit coupling.", "Within 0.3 eV of their top, the valence bands have maxima at a point near k = (0.22, 0, 0.33) (2 valleys). Here k is in the reciprocal axes of the conventional cell. Valleys with a barrier of under 15 meV between them count as one.", "The remaining notes are on the crystal's structure and ground state.", "Without spin–orbit coupling, a wide gap in r²SCAN of an oxide of Bi is typically within about 10% of the measured edge of absorption."]}, "run_times": {"this_property": ["r²SCAN+SOC single point with band energies, 5 runs (11 atoms, 75 k-points): from 7 s (bands at 5 k-points) to 20 s (bands at 133 k-points) on 16 vCPUs (AMD EPYC), summing to 59 s.", "Gaussian-process model of a hybrid's correction to the bands, 3 runs: 1 to 2 s each on 4 vCPUs (AMD EPYC), summing to 4 s.", "HSE06+SOC single point with band energies, 2 runs (11 atoms, 36 k-points, light settings): 49 s (bands at 16 k-points) and 73 s (bands at 21 k-points) on 16 vCPUs (AMD EPYC).", "BoltzTraP2, band interpolation and Boltzmann transport (11 atoms, 4 bands, 208 irreducible k-points): 5 s on 4 vCPUs (AMD EPYC).", "BoltzTraP2, band interpolation and search for valleys (11 atoms, 4 bands, 208 irreducible k-points): 3 s on 4 vCPUs (AMD EPYC).", "Together these used 49 vCPU-minutes."]}}